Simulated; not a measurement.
{"formula": "MgAl2TeSe3", "space_group": "P1", "property": "electric field gradients and quadrupole couplings", "method": {"name": "r²SCAN+rVV10", "program": "dft", "known_error": "In our tests on 74 crystals, 83 quadrupole couplings of various elements lay typically 10% from the measured ones, and within 25% four times in five, though small ones can be far off."}, "notes": ["The gradients are for atoms at rest. Vzz is the tensor's principal value of largest size. A coupling is the size of eQVzz/h, for the isotope's tabulated quadrupole moment Q (Stone, IAEA, INDC(NDS)-0833, 2021). A site's number counts its element's sites in the structure's order.", "Spin–orbit coupling is left out, which can move the gradients at and beside Te. In our tests it moved some heavy elements' by next to nothing, and Bi's in Bi₂Se₃ by over half.", "The remaining notes are on the crystal's structure and ground state.", "The gap in r²SCAN+rVV10 is typically 20 to 30% too narrow, by our tests."], "caution": "Some of these results are doubtful; see the notes after them.", "values": {"sites": {"Mg": {"Vzz_1e21_V_per_m2": 0.57, "asymmetry": 0.78, "isotope": "25Mg", "quadrupole_coupling_size_MHz": 2.72, "highest_NQR_line_MHz": 0.746}, "Al1": {"Vzz_1e21_V_per_m2": 0.31, "asymmetry": 0.22, "Vzz_axis": "at 60° to its shortest bond (to Se)", "isotope": "27Al", "quadrupole_coupling_size_MHz": 1.11, "highest_NQR_line_MHz": 0.33}, "Al2": {"Vzz_1e21_V_per_m2": 0.186, "asymmetry": 0.1, "Vzz_axis": "at 60° to its shortest bond (to Se)", "isotope": "27Al", "quadrupole_coupling_size_MHz": 0.658, "highest_NQR_line_MHz": 0.197}, "Te": {"Vzz_1e21_V_per_m2": -22.9, "asymmetry": 0.78}, "Se1": {"Vzz_1e21_V_per_m2": -13.7, "asymmetry": 0.88}, "Se2": {"Vzz_1e21_V_per_m2": -15.6, "asymmetry": 0.7}, "Se3": {"Vzz_1e21_V_per_m2": -14.9, "asymmetry": 0.73}}}, "structure": {"cell": {"a": 5.813, "b": 5.918, "c": 6.777, "alpha": 114.17, "beta": 114.57, "gamma": 91.13}, "sites": [["Mg", "1a", 0, 0, 0], ["Al", "1a", 0.2155, 0.739, 0.4786], ["Al", "1a", 0.4734, 0.5148, 0.9916], ["Te", "1a", 0.5923, 0.1392, 0.7078], ["Se", "1a", 0.1052, 0.6082, 0.7261], ["Se", "1a", 0.372, 0.4054, 0.2553], ["Se", "1a", 0.8476, 0.8663, 0.2523]], "relaxed_in": "r²SCAN+rVV10", "starting_structure": "a calculated one from the Open Quantum Materials Database"}, "ground_state": {"method": "r²SCAN+rVV10", "program": "dft", "energy_above_hull_meV_per_atom": 11, "magnetic_order": "none"}, "notes_on_the_results": {"notes": ["By Löwdin's projections, Al1's p orbital along the axis of Vzz holds 0.60 electrons, and the two across it 0.57 each on average; Al2's p orbital along the axis of Vzz holds 0.58 electrons, and the two across it 0.56 each on average. These counts move charge from anions to cations, so they compare only between sites with like neighbours, and to about 0.03 electron. In our tests an imbalance of under 0.2 electron followed the gradient poorly.", "Where the asymmetry is near 1, Vzz's sign and axis say little."]}, "run_times": {"this_property": ["r²SCAN+rVV10 single point with electric field gradients (7 atoms, 252 k-points): 17 s on 16 vCPUs (AMD EPYC).", "r²SCAN+rVV10 single point (7 atoms, 252 k-points): 17 s on 16 vCPUs (AMD EPYC).", "Together these used 9.1 vCPU-minutes."]}}